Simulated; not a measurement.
{"formula": "FeCl2", "space_group": "R-3m", "property": "the electronic and static permittivities, Born charges and optical vibrations at Γ", "method": {"name": "the dielectric response, starting from the crystal as relaxed in r²SCAN0", "program": "our DFT code", "run_in": "PBEsol+U", "as_run": ["Perturbation theory here doesn't take r²SCAN0 with spin, so the crystal was relaxed again in PBEsol+U, with a U of 3.5 eV on Fe. Its cell is then 1.5% larger, and its gap on the k-mesh is 2.73 eV."], "in_general": "Perturbation theory gives the electronic permittivity and Born charges, without dispersion corrections. Where it can't take the ground state's functional, the crystal is relaxed in another. Harmonic vibrations give the ions' part. Against measurements, r²SCAN's electronic permittivity was typically 5% off (HSE06's 2%), at worst 31% high or 66% low, and the top frequency 3%. Across 120 crystals, r²SCAN's static permittivity was typically 4% off below 20, and 21% above. Our DFT code gives the electrons' response and force constants. A repeat uses VASP. Our own scripts take slopes where VASP gives only forces or Berry phases, impose symmetry and sum rules, find the modes, and apply Gonze and Lee's formulas.", "caveats": ["In our tests on other crystals, without a U, PBEsol's electronic permittivity was typically 10% above measurement, and more at narrow gaps."]}, "notes": ["Perturbation theory here doesn't take r²SCAN0 with spin, so the crystal was relaxed again in PBEsol+U, with a U of 3.5 eV on Fe. Its cell is then 1.5% larger, and its gap on the k-mesh is 2.73 eV. In our tests on other crystals, without a U, PBEsol's electronic permittivity was typically 10% above measurement, and more at narrow gaps.", "Our DFT code calculated the response to a field and the vibrations at Γ by perturbation theory in PBEsol+U, for the relaxed crystal, in its magnetic order and averaged over that order's domains."], "structure": {"cell": {"a": 3.6, "c": 18.271}, "sites": [["Fe", "3a", 0, 0, 0], ["Cl", "6c", 0, 0, 0.2585]], "relaxed_in": "r²SCAN0", "starting_structure": "a calculated one from the Materials Project"}, "values": {"electronic_permittivity": 3.42, "static_permittivity": 6.0, "refractive_index": 1.849, "birefringence": 0.292, "lowest_optical_vibration_at_Γ_in_cm⁻¹": 146, "highest_vibration_at_Γ_without_the_longitudinal_shift_in_cm⁻¹": 263, "highest_vibration_at_Γ_with_the_longitudinal_shift_in_cm⁻¹": 283}, "notes_on_the_results": {"notes": ["Electronic permittivity ε∞, with the ions held: 3.77 in the plane of a and b and 2.72 along c, with a mean of 3.42. Well below the gap and above the vibrations, the mean gives a refractive index of 1.849, and the birefringence is 0.292, with the lower index for a field along c.", "Born charges in e, as means over directions: Fe +2.03 (principal values +1.15, +2.48 and +2.48), Cl −1.02 (principal values −1.24, −1.24 and −0.57).", "Static permittivity, with the ions free and the cell held: 7.48 in the plane of a and b and 3.15 along c, with a mean of 6.04. Of the 2.62 that the ions add to the mean, 2.47 comes from the vibration at 194 cm⁻¹ (kinetic energy 56% Fe and 44% Cl). The polar vibrations' mean frequency, weighted by what each adds and taken over inverse squares, is 196 cm⁻¹.", "Optical vibrations at Γ, without the longitudinal shift, in cm⁻¹: 146 (×2), 194* (×2), 233, 263*. Those marked * are infrared-active. The lowest one's kinetic energy is 100% Cl, and the highest one's 56% Fe and 44% Cl. With the field that a long polar wave brings, the highest frequency in any direction is 283 cm⁻¹."]}, "run_times": {"this_calculation": ["Our DFT code, PBEsol+U single point, 4 runs (12 atoms, spin-polarised): from 4 s (3×3×3 k-mesh, light settings) to 6 s (36 k-points) on 4 vCPUs (AMD EPYC), summing to 20 s.", "Our DFT code, PBEsol+U search for the lowest filling of the orbitals, 2 runs (12 atoms, 8 k-points, spin-polarised, light settings): 3 to 11 s each on 4 vCPUs (AMD EPYC).", "Our DFT code, PBEsol+U relaxation, 2 runs (12 atoms, spin-polarised): 18 s (144 k-points, 2 steps) and 39 s (36 k-points, 14 steps) on 16 vCPUs (AMD EPYC).", "Our DFT code, PBEsol+U single point with band energies, 2 runs (12 atoms, 144 k-points, spin-polarised): 10 s (bands at 5 k-points) and 19 s (bands at 85 k-points) on 16 vCPUs (AMD EPYC).", "Our DFT code, PBEsol+U DFPT Γ-point phonons, permittivity and Born charges with their ground state (12 atoms, 60 k-points, 96-point k-mesh for the field's response in a reduced basis, spin-polarised): 12 min on 16 vCPUs (AMD EPYC).", "Together these used 3.5 vCPU-hours."]}}